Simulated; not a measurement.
{"formula": "PtSeS", "space_group": "P2_1/m", "property": "dielectric response", "method": {"name": "r²SCAN perturbation theory for the field, and r²SCAN+rVV10 finite displacements for the vibrations, at 0 K", "program": "dft", "known_error": "In our tests against measurements, in r²SCAN, electronic permittivities over 5, in transition metals' compounds, were typically 16% too high (12 crystals), and static ones under 20 in those compounds were 13% off (10, mostly measured at room temperature)."}, "notes": ["In our tests on crystals that have gaps under 1.5 eV and no Pb or Bi, the electronic permittivity was up to 40% off.", "The indices and the reflectance, at normal incidence, hold well below the gap and above the vibrations, and the polarisability is by Clausius and Mossotti's relation. A single permittivity is a mean over directions, and the single index and the reflectance follow from the mean electronic permittivity. The principal indices are listed lowest first, and the birefringence is their spread.", "Tensors have x along a and y in the plane of a and b, and a Born tensor is that of the atom at its site's listed position, with a row for each direction of the field.", "The listed frequencies are harmonic, at Γ and transverse, with each degenerate set given once. Stability away from Γ wasn't calculated.", "The values leave out spin–orbit coupling."], "caution": "Some of these results are doubtful; see the notes after them.", "values": {"static_permittivity": 18.9, "electronic_permittivity": 17.5, "ionic_permittivity": 1.38, "refractive_index": 4.19, "principal_refractive_indices": [3.507, 4.476, 4.501], "birefringence": 0.994, "reflectance_below_the_gap": 0.377, "electronic_polarisability_Å3_per_formula_unit": 12.2, "static_permittivity_tensor": [[12.4, 0, 0], [0, 22.4, 0], [0, 0, 21.9]], "electronic_permittivity_tensor": [[12.3, 0, -0.1], [0, 20.3, 0], [-0.1, 0, 20.0]], "born_charges_e": [{"site": "Pt", "mean": 2.06, "tensor": [[-0.15, 0, -0.01], [0, 3.2, 0], [-0.04, 0, 3.14]]}, {"site": "Se", "mean": -0.66, "tensor": [[0.4, 0, 0.13], [0, -1.17, 0], [0, 0, -1.22]]}, {"site": "S", "mean": -1.4, "tensor": [[-0.25, 0, -0.12], [0, -2.03, 0], [0.04, 0, -1.92]]}], "infrared_active_frequencies_cm-1": [195, 200, 222, 281, 299, 322], "permittivity_that_each_adds": [0.05, 0.06, 0.26, 0.65, 0.03, 0.33], "other_optical_frequencies_cm-1": [102, 121, 180, 202, 209, 217, 305, 311, 323], "highest_polar_longitudinal_frequency_cm-1": 330}, "structure": {"cell": {"a": 5.269, "b": 3.635, "c": 6.298, "beta": 90.3}, "sites": [["Pt", "2e", 0.0029, 0.25, 0.243], ["Se", "2e", 0.2472, 0.25, 0.5858], ["S", "2e", 0.7664, 0.25, 0.9174]], "relaxed_in": "r²SCAN+rVV10", "starting_structure": "a calculated one from the Alexandria database"}, "ground_state": {"method": "r²SCAN+rVV10", "program": "dft", "energy_above_hull_meV_per_atom": 8, "magnetic_order": "none"}, "notes_on_the_results": {"notes": ["Light that passes straight through the layers has indices of 4.476 and 4.501, which differ by 0.025. The least direct gap is only 0.74 eV in r²SCAN+rVV10, whose gaps are usually too narrow, so the electronic permittivity and the figures that grow with it may be too large. In our tests r²SCAN's ε∞ was 7% above measurement in GaAs, but 29% in Cu₂O, whose band edge has d states.", "For a field straight across the layers the static permittivity is 12.4. Of the 1.38 that the ions add to the mean permittivity, 0.65 comes from the vibration at 281 cm⁻¹ (kinetic energy 79% S and 19% Pt), 0.33 from that at 322 cm⁻¹ (89% S) and 0.26 from that at 222 cm⁻¹ (72% Se and 27% Pt). The polar vibrations' mean frequency, weighted by what each adds and taken over inverse squares, is 268 cm⁻¹.", "The lowest optical vibration's kinetic energy is 74% Pt and 20% Se, and the highest one's 96% S.", "The structure's symmetry forbids piezoelectricity.", "The remaining notes are on the crystal's structure and ground state.", "In r²SCAN+rVV10, a gap as narrow as this crystal's is often half the real one, or less."]}, "run_times": {"this_property": ["r²SCAN+rVV10 finite-difference Γ-point phonons with their ground state (6 atoms, 300 k-points): 65 s on 16 vCPUs (Intel Xeon).", "r²SCAN DFPT permittivity and Born charges with their ground state (6 atoms, 300 k-points, 2,160-point k-mesh for the density and further k-points of its own for the field's response): 4.7 min on 16 vCPUs (Intel Xeon).", "Together these used 93 vCPU-minutes."]}}